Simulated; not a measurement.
{"formula": "ZnBeSe2", "space_group": "Pna2_1", "property": "large polarons", "method": {"name": "r²SCAN, by Fröhlich's model and Feynman's solution of it, from the band masses, the Born charges and the vibrations at Γ", "program": "dft", "known_error": "In our tests on six simple semiconductors and halides, the electrons' coupling lay within 20% of the value that follows from measurements in five (listed by Devreese, arXiv:cond-mat/0004497) and was half of it in CuCl (whose measured phonon we took from memory), and holes, edges of d or f bands and compounds of Pb, Bi or Po weren't tested."}, "notes": ["Spin–orbit coupling is left out. Where an edge is made of the levels of Se, other than s levels, it can change that carrier's mass severalfold, and the other values change with the mass.", "Masses are in electron masses, at the polar phonons' energy from each band edge, and α is the Fröhlich coupling. The model leaves out short-range forces, which can trap a carrier whatever its α.", "The remaining notes are on the crystal's structure and ground state.", "The gap in r²SCAN is typically 20 to 30% too narrow, by our tests."], "structure": {"cell": {"a": 6.584, "b": 7.651, "c": 6.283}, "sites": [["Zn", "4a", 0.0872, 0.1239, 0], ["Be", "4a", 0.0776, 0.6255, 0.0015], ["Se", "4a", 0.0683, 0.6108, 0.6435], ["Se", "4a", 0.0976, 0.1392, 0.6108]], "relaxed_in": "r²SCAN", "starting_structure": "a calculated one from the Alexandria database"}, "values": {"electron_frohlich_coupling": 0.435, "electron_polaron_binding_meV": 18, "electron_polaron_mass_m_e": 0.22, "hole_frohlich_coupling": 0.848, "hole_polaron_binding_meV": 34, "hole_polaron_mass_m_e": 0.98, "mean_longitudinal_polar_phonon_meV": 40}, "ground_state": {"method": "r²SCAN", "program": "dft", "energy_above_hull_meV_per_atom": 13, "magnetic_order": "none"}, "notes_on_the_results": {"notes": ["ε∞ is 5.97 and ε₀ is 8.55, and 1/ε∞ − 1/ε₀, as a mean over directions, is 0.0506. The longitudinal polar modes that screen most lie between 19 and 65 meV. One mean stands for them only roughly.", "Electrons, at Γ: the conductivity mass is 0.20, and α uses ⟨√m⟩² = 0.21. Summed over the polar modes, α is 0.44, and with a mean phonon of 40 meV the length √(ħ/2mω) is 21.5 Å. The polaron is bound by 17.6 meV, and its mass is 0.22.", "Holes, at Γ: the conductivity mass is 0.83, and α uses ⟨√m⟩² = 0.78, over 2 bands. Summed over the polar modes, α is 0.85, and with a mean phonon of 40 meV the length √(ħ/2mω) is 11.1 Å. The polaron is bound by 34.4 meV, and its mass is 0.98. With the band's anisotropy, the coupling is taken to add to the polaron's mass as α = 0.94 would in a round band. By direction and band, the masses run from about 0.17 to 1.4 or more, so one mass stands for them only roughly."]}, "run_times": {"this_property": ["r²SCAN DFPT Γ-point phonons, permittivity and Born charges with their ground state (16 atoms, 36 k-points, further k-points of its own for the field's response): 71 s on 16 vCPUs (AMD EPYC).", "r²SCAN single point with band energies (16 atoms, 36 k-points, bands at 56 k-points): 15 s on 16 vCPUs (AMD EPYC).", "r²SCAN single point with band energies (16 atoms, 36 k-points, bands at 10 k-points): 25 s on 4 vCPUs (AMD EPYC).", "Together these used 25 vCPU-minutes."]}}